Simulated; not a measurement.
{"formula": "Na2Pb3UTe6", "space_group": "C2/m", "property": "electric field gradients and quadrupole couplings", "method": {"name": "r²SCAN+rVV10", "program": "dft", "known_error": "In our tests on 74 crystals, none a known magnet or with a U, 83 quadrupole couplings lay typically 10% from the measured ones, but small ones can be far off, and in four salts with nearly degenerate d orbitals Fe's Mössbauer splittings were mostly 1.6 to 3 times too large."}, "notes": ["The gradients are for atoms at rest. Vzz is the tensor's principal value of largest size. A coupling is the size of eQVzz/h, for the isotope's tabulated quadrupole moment Q (Stone, IAEA, INDC(NDS)-0833, 2021). A site's number counts its element's sites in the structure's order.", "Spin–orbit coupling is left out, which can move the gradients at and beside Pb, U and Te. In our tests it moved some heavy elements' by next to nothing, and Bi's in Bi₂Se₃ by over half.", "We haven't compared a gradient at Pb1 and Pb2 with measurement, so the known error doesn't cover it.", "The gradients are those of the magnetic state, whose order, uneven filling of the orbitals or slight distortion can give a site a gradient or an asymmetry that the structure's symmetry forbids. Where it makes a site's atoms differ, the largest is given. An NQR line leaves out the hyperfine field of that order, which would split it.", "The remaining notes are on the crystal's structure and ground state.", "A partly filled 5f shell has several states in r²SCAN, and a calculation can end in one that is up to 0.1 eV per atom above the lowest, with another gap and another ranking of the magnetic orders.", "The ground state's moments on uranium are the spins alone, without the orbital moments that spin–orbit coupling brings. The real moments on uranium, and their order, may be quite different, or they may vanish.", "With moments on an open 5f shell, the gap in r²SCAN+rVV10 was typically one to two thirds of HSE06's in our tests, both without spin–orbit coupling, which may narrow them.", "r²SCAN+rVV10 can choose the wrong magnetic order, or give one to a crystal that really has none."], "caution": "Some of these results are doubtful; see the notes after them.", "values": {"sites": {"Na": {"Vzz_1e21_V_per_m2": -0.091, "asymmetry": 0.54, "Vzz_axis": "at 13° to its shortest bond (to Te)", "isotope": "23Na", "quadrupole_coupling_size_MHz": 0.23, "highest_NQR_line_MHz": 0.12}, "Pb1": {"Vzz_1e21_V_per_m2": 15.5, "asymmetry": 0.45}, "Pb2": {"Vzz_1e21_V_per_m2": -5.51, "asymmetry": 0.45}, "U": {"Vzz_1e21_V_per_m2": null}, "Te1": {"Vzz_1e21_V_per_m2": -4.32, "asymmetry": 0.32}, "Te2": {"Vzz_1e21_V_per_m2": -3.92, "asymmetry": 0.23}}}, "structure": {"cell": {"a": 7.847, "b": 13.521, "c": 7.936, "beta": 109.09}, "sites": [["Na", "4g", 0, 0.1672, 0], ["Pb", "2c", 0, 0, 0.5], ["Pb", "4h", 0, 0.3364, 0.5], ["U", "2b", 0, 0.5, 0], ["Te", "4i", 0.261, 0, 0.2479], ["Te", "8j", 0.2388, 0.3409, 0.2373]], "relaxed_in": "r²SCAN+rVV10", "starting_structure": "a calculated one from the Alexandria database"}, "ground_state": {"method": "r²SCAN+rVV10", "program": "dft", "energy_above_hull_meV_per_atom": 13, "magnetic_order": "antiferromagnetic"}, "notes_on_the_results": {"notes": ["In 10²¹ V/m², Vzz comes out as −3.66 (asymmetry 0.98) at U. That isn't given as a value, since the f shell may be partly filled, and this calculation can't be relied on for which of its orbitals are filled.", "Where the asymmetry is near 1, Vzz's sign and axis say little.", "The remaining notes are on the crystal's structure and ground state.", "The spins lie 7.8 Å or more apart and hardly couple, so they would be paramagnetic at all but the lowest temperatures.", "The ground state's band edges weren't searched for again with spin–orbit coupling, so its gap with that may be too wide."]}, "run_times": {"this_property": ["r²SCAN+rVV10 single point with electric field gradients (24 atoms, 72 k-points, spin-polarised): 15 min on 16 vCPUs (AMD EPYC)."]}}